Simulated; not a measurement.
{"formula": "NiInCr4S8", "space_group": "F-43m", "property": "altermagnetism and spin splitting", "method": {"name": "r²SCAN", "program": "dft", "known_error": "Its classing of a given order agreed with a second analysis for all 137 antiferromagnets in our tests, so it is as sure as the calculated order and structure."}, "notes": ["These values belong to the calculated collinear order, which may well not be the real one, and another order would have others.", "The remaining notes are on the crystal's structure and ground state.", "r²SCAN's large moments can open a gap in a chalcogenide or pnictide of Fe, Co or Ni that is really a metal, as FeSe is, though a real gap may also be over twice as wide.", "r²SCAN can choose the wrong magnetic order, or give one to a crystal that really has none."], "caution": "The crystal's structure or ground state is in some doubt; see the notes after the results.", "structure": {"cell": {"a": 10.04}, "sites": [["Ni", "4a", 0, 0, 0], ["In", "4c", 0.25, 0.25, 0.25], ["Cr", "16e", 0.6307, 0.6307, 0.6307], ["S", "16e", 0.3898, 0.3898, 0.3898], ["S", "16e", 0.8694, 0.8694, 0.8694]], "relaxed_in": "r²SCAN", "starting_structure": "a calculated one, made by putting other elements into a structure from the Materials Project or the Crystallography Open Database and relaxing it with the learned potential PET-OMat"}, "values": {"is_altermagnet": false, "largest_spin_moment_within_a_sphere_μB": 2.73}, "ground_state": {"method": "r²SCAN", "program": "dft", "energy_above_hull_meV_per_atom": 0, "magnetic_order": "antiferromagnetic"}, "notes_on_the_results": {"notes": ["In the calculated order, spins are opposed in 2/3 of the Cr–Cr pairs at 3.39 Å and in none at 3.71 Å. The real crystal's pattern can be another.", "It isn't an altermagnet, since a translation takes one spin's atoms to the other's, which makes the two spins' bands the same at every k-point. None of the orders that were searched is one.", "The remaining notes are on the crystal's structure and ground state.", "In its magnetic order, a distortion strains the crystal by up to 2.1% and shifts atoms by up to 0.08 Å, which is averaged out in the structure that is given."]}}